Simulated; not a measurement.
{"formula": "Ta0.5Nb1.5O5", "space_group": "C2/c", "property": "random alloy", "of": {"alloy": "(Ta1-xNbx)2O5", "x": 0.75}, "method": {"name": "r²SCAN on a special quasirandom cell of 112 atoms, at 0 K and without the entropy of mixing; the gap is HSE06's without spin–orbit coupling, self-consistent on one k-point, plus what a dense mesh adds in the end members, and with degenerate band edges averaged", "program": "The DFT code, and icet 4.0 for the arrangement", "known_error": "In our tests on 35 oxides of early transition metals to which it gave over 4 eV, HSE06's gap was always wider than the measured one, mostly an edge of absorption, by 1.0 eV on average; in 15 alloys, mostly of tetrahedral semiconductors, its bowing was 0.2 eV off on average."}, "notes": ["A point with no name holds a band edge of an end member, and in the alloy may lie on a valley's slope.", "The formation energy is relative to bcc Nb, bcc Ta and O₂ molecules.", "Our list of phases has no other structure of this formula, so none was compared.", "Coordinates of k are in the reciprocal axes of the conventional cell."], "values": {"band_gap_eV": 4.18, "band_gap_with_spin_orbit_eV": 4.17, "gap_type": "indirect", "valence_top_at": "Γ", "conduction_bottom_at": "near k = (0.78, 0.01, −0.27)", "least_direct_gap_eV": 4.39, "gaps_to_the_conduction_edge_at_other_points_eV": {"near k = (0.17, 0.44, −0.08)": 4.28, "zone-boundary point k = (0.5, 0.5, 0)": 4.29, "near k = (0, 0.56, 0)": 4.29, "zone-boundary point k = (1, 0, 0)": 4.41}, "bowing_at_this_x_eV": 0.49, "end_members_gaps_in_this_structure_eV": {"Ta2O5": 4.73, "Nb2O5": 4.1}, "mixing_energy_meV_per_atom": 0.8, "interaction_parameter_eV_per_shared_site": 0.014, "formation_energy_eV_per_atom": -2.938, "density_g_per_cm3": 6.1, "volume_Å3_per_atom": 12.05, "volume_above_vegards_law_percent": 0.0}, "structure": {"cell": {"a": 12.804, "b": 4.885, "c": 5.567, "beta": 104.35}, "sites": [[{"Ta": 0.25, "Nb": 0.75}, "8f", 0.1403, 0.2433, 0.2548], ["O", "4e", 0, 0.105, 0.25], ["O", "8f", 0.11, 0.4457, 0.9741], ["O", "8f", 0.2053, 0.07, 0.6279]], "relaxed_in": "r²SCAN", "starting_structure": "one between the relaxed Ta2O5 and Nb2O5, both begun in the structure of Ta2O5, which is a calculated one from the Open Quantum Materials Database"}, "ground_state": {"method": "r²SCAN", "program": "dft", "energy_above_hull_meV_per_atom": 1}, "notes_on_the_results": {"notes": ["The bowing is of the gap from Γ to near k = (0.78, 0.01, −0.27), which is 4.82 eV in Ta2O5 and 4.10 in Nb2O5.", "The structure is the supercell's average, in Ta2O5's symmetry, and the atoms lie up to 0.05 Å from its sites. A learned potential took the relaxation's first steps, and DFT finished it."]}, "run_times": {"this_property": ["r²SCAN single point, 7 runs (14 atoms): from 5 s (48 k-points) to 28 s (60 k-points, spin-polarised) on 4 vCPUs (Intel Xeon), summing to 1.8 min.", "r²SCAN relaxation, 3 runs: from 11 s (14 atoms, 60 k-points, 8 steps) to 8.0 min (112 atoms, 2×2×2 k-mesh, 7 steps) on 16 vCPUs, summing to 8.4 min.", "r²SCAN single point with band energies, 3 runs: from 6 s (14 atoms, 60 k-points, bands at 134 k-points) to 3.0 min (112 atoms, 1 k-point, bands at 8 k-points) on 16 vCPUs, summing to 3.2 min.", "r²SCAN single point with band energies, 6 runs (14 atoms): from 5 s (8 k-points, bands at 6 k-points) to 11 s (60 k-points, bands at 27 k-points) on 4 vCPUs (Intel Xeon), summing to 49 s.", "r²SCAN+SOC single point with band energies (14 atoms, 48 k-points, bands at 12 k-points): 28 s on 16 vCPUs (Intel Xeon).", "r²SCAN+SOC single point with band energies, 2 runs (14 atoms, 8 k-points, bands at 6 k-points): 36 to 42 s each on 4 vCPUs (Intel Xeon).", "The learned potential PET-MAD, first guess at the structure, which DFT may not use (14 atoms): 10 s on 4 vCPUs (Intel Xeon).", "The learned potential PET-MAD, relaxations of the shaken end members, with the choice of their supercell (112 atoms): 32 s on 4 vCPUs (Intel Xeon).", "HSE06 single point with band energies, 4 runs (14 atoms, bands at 6 k-points): from 36 s (36 k-points) to 58 s (8 k-points) on 16 vCPUs (AMD EPYC), summing to 3.1 min.", "icet and the learned potential PET-MAD, search for a special quasirandom structure, and its relaxation to start DFT from (112 atoms): 34 s on 4 vCPUs (Intel Xeon).", "HSE06 single point with unfolded bands (112 atoms, 1 k-point, bands at 6 k-points): 19 min on 16 vCPUs (AMD EPYC).", "Together these used 9.5 vCPU-hours.", "Of these, the runs added for a random alloy's supercell used 9.3 vCPU-hours.", "Its runs, timed or not, include those on its pure end members."]}}